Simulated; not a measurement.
{"formula": "Ba2GaHP4O14", "space_group": "P-1", "property": "spin–orbit splittings at the band edges", "method": {"name": "r²SCAN with spin–orbit coupling", "program": "dft", "known_error": "In our tests on 11 semiconductors with no atom heavier than tellurium, r²SCAN's split-off energies were typically 5% under the measured ones (in Carrier and Wei, arXiv:cond-mat/0403409), while its gaps are usually too narrow, and its spin splittings have had only one test against measurement (Sakano et al., arXiv:1205.3005)."}, "notes": ["The bands, and so the gap, were made self-consistent with spin–orbit coupling, with no atom moved.", "The crystal has an inversion, which with time reversal keeps every level twofold, so no band's spins are split.", "Coordinates of k are in the reciprocal axes of the conventional cell.", "The remaining notes are on the crystal's structure and ground state.", "The gap in r²SCAN is typically 20 to 30% too narrow, by our tests."], "values": {"r²SCAN_gap_without_the_coupling_eV": 6.16, "r²SCAN_gap_with_the_coupling_eV": 6.16, "valence_top_at": "near k = (0.04, 0.38, −0.63)", "conduction_bottom_at": "Γ", "valence_spin_splitting_meV": 0, "valence_spin_splitting_coefficient_α_eV_Å": 0, "conduction_spin_splitting_meV": 0, "conduction_spin_splitting_coefficient_α_eV_Å": 0}, "structure": {"cell": {"a": 4.796, "b": 7.635, "c": 8.546, "alpha": 107.99, "beta": 97.06, "gamma": 106.26}, "sites": [["Ba", "2i", 0.1582, 0.4728, 0.7411], ["Ga", "1a", 0, 0, 0], ["H", "1b", 0, 0, 0.5], ["P", "2i", 0.3757, 0.1698, 0.375], ["P", "2i", 0.4491, 0.8165, 0.1383], ["O", "2i", 0.1546, 0.1482, 0.4888], ["O", "2i", 0.2235, 0.1316, 0.8682], ["O", "2i", 0.2552, 0.2031, 0.2158], ["O", "2i", 0.2559, 0.8387, 0.9945], ["O", "2i", 0.3317, 0.671, 0.5304], ["O", "2i", 0.3357, 0.6119, 0.1401], ["O", "2i", 0.4176, 0.9586, 0.3131]], "relaxed_in": "r²SCAN", "starting_structure": "a measured one from the Crystallography Open Database"}, "ground_state": {"method": "r²SCAN", "program": "dft", "energy_above_hull_meV_per_atom": 0, "magnetic_order": "none"}, "notes_on_the_results": {"notes": ["Without the coupling, neither edge is a threefold level that lies clear of the other bands, so no split-off energy is given."]}, "run_times": {"this_property": ["r²SCAN+SOC single point with band energies (22 atoms, 40 k-points, with a search for the band edges over many further k-points): 22 s on 16 vCPUs (AMD EPYC)."]}}